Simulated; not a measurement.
{"formula": "CaZn2As2", "space_group": "P-3m1", "property": "Seebeck coefficient against doping and temperature", "of": {"carriers": "electrons"}, "method": {"name": "Boltzmann equation at a constant relaxation time, on r²SCAN's bands with spin–orbit coupling", "program": "The DFT code and BoltzTraP2 26.3.1", "known_error": "In our tests on 18 doped crystals with gaps under 1 eV in r²SCAN, it missed 76 measured coefficients by 24 μV/K in the median, and nine in ten by under 100."}, "notes": ["BoltzTraP2 interpolated the bands from 440 k-points that symmetry leaves distinct, and misses further points near the edges by about 1 meV.", "Each mass is that of one parabolic band with as many electrons and the same conductivity or Seebeck coefficient. Those are of the electrons alone, and count the undoped crystal's own among them.", "While one sign of carrier conducts, the coefficient depends on how the relaxation time changes with energy, and not on its length. The second set of values has scattering in proportion to the density of states, which in doped crystals missed measurements by more, nearly always falling short, and sometimes had the wrong sign.", "Doping only moves the Fermi level in the static crystal's bands, which is crude at 10²¹ per cm³. Phonon drag and polarons are left out, and whether the crystal can be so doped or so heated isn't calculated."], "caution": "Some of these results are doubtful; see the notes after them.", "values": {"net_doping_per_cm3": [1e+18, 1e+19, 1e+20, 1e+21], "seebeck_coefficient_microvolt_per_K": {"300 K": [-391, -209, -104, -34], "600 K": [-535, -343, -182, -67], "900 K": [-532, -421, -240, -96]}, "seebeck_coefficient_with_scattering_by_density_of_states_microvolt_per_K": {"300 K": [-318, -134, -14, -14], "600 K": [-420, -227, -74, -28], "900 K": [-398, -300, -130, -43]}, "seebeck_coefficient_by_axis_microvolt_per_K": {"a": {"300 K": [-391, -208, -102, -34], "600 K": [-533, -341, -180, -67], "900 K": [-548, -419, -238, -96]}, "c": {"300 K": [-412, -242, -165, -36], "600 K": [-608, -416, -234, -66], "900 K": [-224, -463, -275, -91]}}, "conductivity_over_relaxation_time_1e18_per_ohm_m_s": {"300 K": [0.15, 1.4, 12, 89], "600 K": [0.13, 1.3, 11, 87], "900 K": [0.13, 1.1, 10, 83]}, "conductivity_over_relaxation_time_by_axis_1e18_per_ohm_m_s": {"a": {"300 K": [0.21, 2.1, 18, 130], "600 K": [0.19, 1.8, 17, 120], "900 K": [0.19, 1.6, 15, 120]}, "c": {"300 K": [0.0076, 0.076, 1.1, 15], "600 K": [0.011, 0.11, 1.3, 14], "900 K": [0.02, 0.13, 1.3, 13]}}, "undoped_seebeck_coefficient_microvolt_per_K": {"600 K": -267, "900 K": -201}, "undoped_seebeck_coefficient_with_scattering_by_density_of_states_microvolt_per_K": {"600 K": -132, "900 K": -66}, "undoped_seebeck_coefficient_by_axis_microvolt_per_K": {"a": {"600 K": -372, "900 K": -287}, "c": {"600 K": 594, "900 K": 405}}, "undoped_conductivity_over_relaxation_time_1e18_per_ohm_m_s": {"600 K": 0.0023, "900 K": 0.062}, "undoped_conductivity_over_relaxation_time_by_axis_1e18_per_ohm_m_s": {"a": {"600 K": 0.0031, "900 K": 0.082}, "c": {"600 K": 0.00076, "900 K": 0.023}}, "undoped_carriers_of_each_sign_per_cm3": {"600 K": 1.2e+16, "900 K": 3.5e+17}, "fermi_level_above_the_conduction_band_bottom_eV": {"300 K": [-0.05, 0.02, 0.14, 0.38], "600 K": [-0.17, -0.04, 0.1, 0.37], "900 K": [-0.32, -0.14, 0.05, 0.35]}, "conductivity_mass_in_electron_masses": {"300 K": [0.19, 0.2, 0.23, 0.32], "600 K": [0.22, 0.22, 0.25, 0.32], "900 K": [0.25, 0.26, 0.27, 0.34]}, "seebeck_mass_in_electron_masses": {"300 K": [0.45, 0.48, 0.81, 1.2], "600 K": [0.69, 0.72, 0.89, 1.1], "900 K": [0.88, 0.89, 0.97, 1.1]}, "highest_power_factor_over_relaxation_time_1e10_W_per_m_K2_s": {"300 K": 15, "600 K": 46, "900 K": 83}, "doping_at_that_power_factor_per_cm3": {"300 K": 2e+20, "600 K": 3e+20, "900 K": 5e+20}, "seebeck_coefficient_at_that_power_factor_microvolt_per_K": {"300 K": -80, "600 K": -116, "900 K": -132}, "with_a_coefficient_of_at_least_100_microvolt_per_K": {"highest_power_factor_over_relaxation_time_1e10_W_per_m_K2_s": {"300 K": 14}, "doping_at_that_power_factor_per_cm3": {"300 K": 1e+20}, "seebeck_coefficient_at_that_power_factor_microvolt_per_K": {"300 K": -100}}, "gap_of_these_bands_eV": 0.78}, "structure": {"cell": {"a": 4.146, "c": 6.99}, "sites": [["Ca", "1a", 0, 0, 0], ["Zn", "2d", "1/3", "2/3", 0.3691], ["As", "2d", "1/3", "2/3", 0.7404]], "relaxed_in": "r²SCAN", "starting_structure": "a measured one from the Crystallography Open Database"}, "ground_state": {"method": "r²SCAN", "program": "dft", "energy_above_hull_meV_per_atom": 0, "magnetic_order": "none"}, "notes_on_the_results": {"notes": ["The undoped crystal's own electrons and holes change the coefficient by 10 μV/K or more up to 10¹⁸ per cm³ at 900 K, and the second set's often at heavier doping and lower temperature too. Those values hang on the gap, and on giving electrons and holes the same relaxation time. r²SCAN usually makes a gap too narrow. HSE06 gives these bands a gap of 1.18 eV.", "The bands have a gap of 0.78 eV, against a gap of 0.87 eV without spin–orbit coupling.", "Within 0.3 eV of their bottom, the conduction bands have minima at Γ (one valley) and at M (3 valleys, 0.12 eV higher). Valleys with a barrier of under 15 meV between them count as one.", "The undoped values hang on the gap, and the coefficient above all on the assumption that electrons and holes have the same relaxation time. At 600 K they hold only for a perfect crystal, since a real one's defects can outnumber so few carriers. At 300 K the gap is too wide for the sums to give them.", "The values without an axis are for grains of all orientations side by side. It can conduct under 5% as well along c as it does at best, so the coefficient there is of little use, and a few carriers of the other sign can set it.", "The highest power factor is sought among the dopings of 10¹⁷ to 10²¹ per cm³ that give the coefficient the carriers' own sign, and leave the Fermi level within 0.5 eV of the gap. At 300 K its coefficient is under 100 μV/K in size, so the carriers' own conduction of heat would leave a poor thermoelectric.", "The remaining notes are on the crystal's structure and ground state.", "At its size, the gap in r²SCAN is typically 20 to 40% too narrow, by our tests, and can be under half the real one."]}, "run_times": {"this_property": ["r²SCAN+SOC single point with band energies, 4 runs (5 atoms, 240 k-points): from 10 s (bands at 54 k-points) to 14 s (bands at 218 k-points) on 16 vCPUs (AMD EPYC), summing to 47 s.", "BoltzTraP2, band interpolation and Boltzmann transport (5 atoms, 6 bands, 440 irreducible k-points): 21 s on 4 vCPUs (Intel Xeon).", "BoltzTraP2, band interpolation and search for valleys (5 atoms, 6 bands, 440 irreducible k-points): 21 s on 4 vCPUs (Intel Xeon).", "Together these used 15 vCPU-minutes."]}}